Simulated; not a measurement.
{"formula": "CaHfO3", "space_group": "R-3", "property": "infrared spectrum", "method": {"name": "r²SCAN, from the harmonic vibrations at Γ and the Born charges", "program": "dft", "known_error": "In our tests of r²SCAN on 200 measured infrared and Raman lines of 41 crystals, half of the frequencies were within 1.6% and nine in ten within 7%, soft ones worst, but no intensity was compared with a measurement."}, "notes": ["By symmetry, the optical modes are 5Ag + 5Eg, seen in Raman spectra alone; and 4Au + 4Eu, seen in infrared spectra alone.", "Only a few kinds of bond are examined in naming a mode's motion, so it may also stretch others.", "The lines are at their harmonic, transverse frequencies. Stability away from Γ wasn't calculated. Intensities are areas, averaged over directions and for a mole of the formula as it's written. A relative one has the largest as 100, and is null where symmetry forbids the line. Brackets give the direction of the field that is absorbed. Only the main shares of the kinetic energy are given.", "The values leave out spin–orbit coupling.", "The remaining notes are on the crystal's structure and ground state.", "The gap in r²SCAN is typically 20 to 30% too narrow, by our tests."], "caution": "The crystal's structure or ground state is in some doubt; see the notes after the results.", "values": {"infrared_active_lines": 8, "strongest_line_cm-1": 301, "its_intensity_km_per_mol": 1705, "total_intensity_km_per_mol": 4246, "highest_polar_longitudinal_frequency_cm-1": 686, "lines": [{"frequency_cm-1": 124, "symmetry": "Ag", "relative_intensity": null, "raman_active": true, "kinetic_energy": "Hf 95%"}, {"frequency_cm-1": 197, "symmetry": "Eu (⊥ c)", "relative_intensity": 0, "raman_active": false, "kinetic_energy": "Ca 75%, Hf 22%"}, {"frequency_cm-1": 200, "symmetry": "Eg", "relative_intensity": null, "raman_active": true, "kinetic_energy": "Hf 89%"}, {"frequency_cm-1": 227, "symmetry": "Ag", "relative_intensity": null, "raman_active": true, "kinetic_energy": "Ca 92%"}, {"frequency_cm-1": 239, "symmetry": "Au (∥ c)", "relative_intensity": 21, "raman_active": false, "kinetic_energy": "Ca 63%, O 35%"}, {"frequency_cm-1": 240, "symmetry": "Eg", "relative_intensity": null, "raman_active": true, "kinetic_energy": "O 65%, Ca 33%"}, {"frequency_cm-1": 277, "symmetry": "Eg", "relative_intensity": null, "raman_active": true, "kinetic_energy": "Ca 58%, O 36%"}, {"frequency_cm-1": 301, "symmetry": "Eu (⊥ c)", "relative_intensity": 100, "raman_active": false, "kinetic_energy": "O 85%"}, {"frequency_cm-1": 307, "symmetry": "Ag", "relative_intensity": null, "raman_active": true, "kinetic_energy": "O 97%"}, {"frequency_cm-1": 310, "symmetry": "Au (∥ c)", "relative_intensity": 0, "raman_active": false, "kinetic_energy": "O 60%, Ca 22%, Hf 18%"}, {"frequency_cm-1": 398, "symmetry": "Eu (⊥ c)", "relative_intensity": 51, "raman_active": false, "kinetic_energy": "O 96%", "motion": "stretches Hf–O"}, {"frequency_cm-1": 416, "symmetry": "Au (∥ c)", "relative_intensity": 42, "raman_active": false, "kinetic_energy": "O 87%", "motion": "stretches Hf–O"}, {"frequency_cm-1": 457, "symmetry": "Eg", "relative_intensity": null, "raman_active": true, "kinetic_energy": "O 98%", "motion": "stretches Hf–O"}, {"frequency_cm-1": 472, "symmetry": "Ag", "relative_intensity": null, "raman_active": true, "kinetic_energy": "O 99%", "motion": "stretches Hf–O"}, {"frequency_cm-1": 495, "symmetry": "Eu (⊥ c)", "relative_intensity": 31, "raman_active": false, "kinetic_energy": "O 97%", "motion": "stretches Hf–O"}, {"frequency_cm-1": 558, "symmetry": "Eg", "relative_intensity": null, "raman_active": true, "kinetic_energy": "O 98%", "motion": "stretches Hf–O"}, {"frequency_cm-1": 655, "symmetry": "Ag", "relative_intensity": null, "raman_active": true, "kinetic_energy": "O 100%", "motion": "stretches Hf–O"}, {"frequency_cm-1": 666, "symmetry": "Au (∥ c)", "relative_intensity": 2, "raman_active": false, "kinetic_energy": "O 100%", "motion": "stretches Hf–O"}]}, "structure": {"cell": {"a": 5.541, "c": 15.222}, "sites": [["Ca", "6c", 0, 0, 0.1382], ["Hf", "6c", 0, 0, 0.3495], ["O", "18f", 0.0204, 0.3912, 0.9235]], "relaxed_in": "r²SCAN", "starting_structure": "a calculated one from the Open Quantum Materials Database"}, "ground_state": {"method": "r²SCAN", "program": "dft", "energy_above_hull_meV_per_atom": 31, "magnetic_order": "none"}, "notes_on_the_results": {"notes": ["The Born charges, as means over directions and each element's atoms, are 2.55 for Ca, 4.60 for Hf and −2.38 for O. A line's dipole needn't follow from the mean Born charges, since their principal values run from −3.25 to −1.45 for O.", "The remaining notes are on the crystal's structure and ground state.", "The crystal lies 31 meV per atom above another structure of this formula, one from the Materials Project in space group Pnma."]}, "run_times": {"this_property": ["r²SCAN DFPT Γ-point phonons, permittivity and Born charges with their ground state (10 atoms, 4×4×4 k-mesh, further k-points of its own for the field's response): 16 s on 16 vCPUs (AMD EPYC)."]}}